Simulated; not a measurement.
{"formula": "Ba2CuBr6", "space_group": "P2_1/c", "property": "effective masses", "method": {"name": "r²SCAN+rVV10 without spin–orbit coupling or phonons, as the bare bands' conductivity masses, averaged over each edge's carriers at 300 K", "program": "The DFT code and BoltzTraP2 26.3.1"}, "notes": ["A carrier's mass is the harmonic mean over directions.", "The distance to the next band is the least at one k-point, among the states within 0.1 eV of the edge.", "A density-of-states mass is that of one band with both spins which would hold as many carriers.", "The moments are held in their order, which a real crystal may have lost at 300 K. Another order, even of nearly the same energy, can halve or double a heavy mass.", "Coordinates of k are in the reciprocal axes of the conventional cell.", "The remaining notes are on the crystal's structure and ground state.", "Without a U, the gap in r²SCAN+rVV10 of a compound with moments on an open d shell can be several times too narrow.", "r²SCAN+rVV10 can choose the wrong magnetic order, or give one to a crystal that really has none."], "caution": "Some of these results are doubtful; see the notes after them.", "values": {"electron_mass_mₑ": 15, "electron_masses_by_direction_mₑ": {"at 14° from the normal to the ab plane": 8.6, "at 14° from a": 21, "along b": 26}, "electron_density_of_states_mass_mₑ": 12, "effective_density_of_conduction_states_at_300_K_per_cm3": 9.8e+20, "conduction_bottom_at": "zone-boundary point k = (0.5, 0, 0)", "distance_to_the_next_conduction_band_of_its_spin_eV": 0.0, "distance_to_the_conduction_bottom_of_the_other_spin_eV": 3.64, "hole_mass_mₑ": 4.0, "hole_masses_by_direction_mₑ": {"at 2° from the normal to the ab plane": 2.1, "along b": 6.9, "at 2° from a": 7.9}, "hole_density_of_states_mass_mₑ": 5.2, "effective_density_of_valence_states_at_300_K_per_cm3": 3e+20, "valence_top_at": "Γ", "distance_to_the_next_valence_band_of_its_spin_eV": 0.0, "distance_to_the_valence_top_of_the_other_spin_eV": 0.03}, "structure": {"cell": {"a": 6.717, "b": 8.476, "c": 11.897, "beta": 123.42}, "sites": [["Ba", "4e", 0.2934, 0.1122, 0.7384], ["Cu", "2a", 0, 0, 0], ["Br", "4e", 0.1587, 0.01, 0.2396], ["Br", "4e", 0.2254, 0.6832, 0.046], ["Br", "4e", 0.3516, 0.1536, 0.0389]], "relaxed_in": "r²SCAN+rVV10", "starting_structure": "a calculated one from the Alexandria database"}, "ground_state": {"method": "r²SCAN+rVV10", "program": "dft", "energy_above_hull_meV_per_atom": 16, "magnetic_order": "ferromagnetic", "kind_of_order_is_decided_in_this_method": false}, "notes_on_the_results": {"notes": ["Two bands of one spin meet at the valence top, to within 5 meV.", "HSE06 puts the conduction bottom at Γ, so the electrons' masses may differ from these.", "The gap of these bands, 0.87 eV, is well under HSE06's, 2.07, but HSE06 can overstate the gaps of such compounds, so either may be the nearer.", "The remaining notes are on the crystal's structure and ground state.", "The magnetic order is undecided, since the lowest states are too close to rank with confidence."], "on_the_method": {"known_error": "We have no test on magnets or on bands as narrow as its electrons' and holes', whose masses depend strongly on the functional, and whose real carriers often hop as small polarons."}}, "run_times": {"this_property": ["r²SCAN+rVV10 single point with band energies, 6 runs (18 atoms, 72 k-points, spin-polarised): from 9 s (bands at 1 k-point) to 2.7 min (bands at 320 k-points) on 16 vCPUs, summing to 6.8 min.", "BoltzTraP2, band interpolation and Boltzmann transport (18 atoms, 12 bands, 485 irreducible k-points): 4 s on 4 vCPUs (AMD EPYC).", "Together these used 1.8 vCPU-hours."]}}